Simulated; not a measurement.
{"formula": "Sn2P2S6", "space_group": "Pc", "property": "relaxed structure and ground state", "method": {"name": "SCAN", "program": "VASP 6.6.1", "in_general": "The crystal is relaxed with density functional theory in VASP, a plane-wave PAW code, using SCAN, a meta-GGA functional, with spin. DFT starts from a learned potential's guess (PET-MAD or PET-OMat) where that lies near the starting structure, and from the starting structure too where the guess goes far. A few collinear magnetic orders are tried wherever a moment survives, and the relaxation keeps the starting symmetry unless such an order lowers it. All this is at 0 K, for perfectly ordered crystals, without zero-point energy, spin–orbit coupling, a Hubbard U or long-range dispersion forces. VASP gives the energies, forces and stresses, and our own optimiser moves the atoms and the cell, with the stress corrected for the finite cutoff."}, "notes": ["Its formula, as written here, counts as 2 formula units."], "structure": {"cell": {"a": 6.587, "b": 7.558, "c": 11.717, "beta": 123.86}, "sites": [["Sn", "2a", 0, 0.1066, 0], ["Sn", "2a", 0.4567, 0.3651, 0.5147], ["P", "2a", 0.078, 0.3622, 0.6434], ["P", "2a", 0.3277, 0.1444, 0.7733], ["S", "2a", 0.1027, 0.052, 0.2545], ["S", "2a", 0.308, 0.4503, 0.1537], ["S", "2a", 0.486, 0.0681, 0.6731], ["S", "2a", 0.5578, 0.2333, 0.9652], ["S", "2a", 0.8538, 0.2509, 0.4564], ["S", "2a", 0.9046, 0.4511, 0.7301]], "relaxed_in": "SCAN", "starting_structure": "a measured one from the Crystallography Open Database", "before_relaxation": {"space_group": "Pc", "cell": {"a": 6.513, "b": 7.488, "c": 11.31, "beta": 124}, "sites": [["Sn", "2a", 0, 0.1144, 0], ["Sn", "2a", 0.4363, 0.3755, 0.5009], ["P", "2a", 0.0682, 0.3608, 0.6566], ["P", "2a", 0.322, 0.1447, 0.7904], ["S", "2a", 0.0979, 0.052, 0.278], ["S", "2a", 0.2975, 0.4483, 0.1672], ["S", "2a", 0.4813, 0.0633, 0.6877], ["S", "2a", 0.5606, 0.2437, 0.9879], ["S", "2a", 0.8361, 0.2511, 0.4628], ["S", "2a", 0.8992, 0.4462, 0.7518]]}}, "values": {"volume_Å3_per_atom": 24.22, "density_g_per_cm3": 3.37, "formation_energy_eV_per_atom": -0.413, "band_gap_eV": 2.32, "least_direct_gap_eV": 2.41, "magnetic_order": "none"}, "measured": ["Measured at an unlisted temperature: a = 6.513 Å, b = 7.488 Å, c = 11.310 Å and β = 124.00° (Zeitschrift für Naturforschung B 29, 312, 1974; COD 7222638). The relaxed volume is 5.9% larger. In the measured cell, the relaxed fractional coordinates put every atom within 0.27 Å of its measured place."], "notes_on_the_results": {"notes": ["Relaxed Sn₂P₂S₆ (its formula unit is taken as SnPS₃): space group Pc, 20 atoms in the primitive cell, 24.22 Å³ per atom, 3.37 g/cm³", "Neighbours: Sn1 and Sn2 have 5 S at 2.68 to 3.23 Å [more S from 3.43 Å]. P1 and P2 have 3 S at 2.00 to 2.04 Å and 1 P at 2.22 Å. S1 and S6 have 1 P at 2.02 Å and 1 Sn at 2.68 to 2.70 Å (P–S–Sn 87 to 95°). S2, S4 and S5 have 1 P at 2.00 to 2.03 Å and 2 Sn (1 at 2.71 to 2.87 and 1 at 3.17 to 3.23 Å). S3 has 1 P at 2.04 Å and 2 Sn at 2.85 and 2.98 Å. The shortest Sn–P distance is 3.29 Å.", "The strongest bonds, judged by their lengths, form layers, and the shortest contact between those is Sn–S at 3.17 Å.", "DFT ends in this structure both from the starting structure and from a learned potential's guess.", "Formation energy: −0.413 eV per atom, from grey Sn (space group Fd-3m), black P (space group Cmce; measured enthalpies usually start from red P or else from white P, which lies higher) and orthorhombic S₈ (space group Fddd).", "Magnetism: no moments survive from a start with parallel spins.", "Band gap (SCAN): 2.32 eV, indirect, from a point near k = (0, 0.29, 0) to a point near k = (0.5, 0.21, 0). The least direct gap is 2.41 eV, at the zone-boundary point k = (0.5, 0, 0). Here k is in the reciprocal axes of the conventional cell."]}, "run_times": {"this_calculation": ["VASP, SCAN single point, 2 runs (20 atoms, 12 k-points, spin-polarised, light settings): 9.6 to 13 min each on 4 vCPUs (AMD EPYC).", "The learned potential PET-OMat, finite-difference Hessian to precondition DFT's relaxation, 3 runs (20 atoms): 17 to 19 s each on 4 vCPUs (AMD EPYC), summing to 53 s.", "VASP, SCAN relaxation, 3 runs (20 atoms): from 16 min (8 k-points, 8 steps) to 19 min (12 k-points, 7 steps) on 16 vCPUs, summing to 53 min.", "VASP, SCAN single point with band energies (20 atoms, 24 k-points, bands at 109 k-points): 21 min on 16 vCPUs (Intel Xeon).", "Together these used 21 vCPU-hours."]}}